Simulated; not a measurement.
{"material": "Pm-3n Nb₃Te(100) on P6₃/mmc Mg(10-10)", "family": "joints between two conductors", "design": {"substrate": "Mg", "film": "Nb3Te", "fit": 1}, "method": "One abrupt interface between two stoichiometric slabs in vacuum, at 0 K, with the film strained to the substrate. Indices are on the axes of each space group's standard setting. Each crystal was relaxed beforehand in r²SCAN+rVV10 in VASP. The learned potential PET-MAD ranked its faces and endings, and with D3 chose the arrangement, and but for magnetic metals and some other magnets set the film's thinning and inner displacements and each slab's far face, which DFT holds as they are. r²SCAN+rVV10 in our DFT code (PAW, 480 eV, dipole correction) relaxed up to 6 Å on each side of the interface, and the same atoms of each slab alone, for up to three pairs of endings. The values are those of the pair with the highest work of separation less the cost of its two cuts, which is the potential's less what the bare slabs gain in DFT.", "check_against_measurements": {"summary": "The works were compared with published values for 30 pairs. The 6 pairs of solid elements, whose values rest on estimated surface energies, were 0.27 J/m² off (root mean square), but the 24 of a metal on a carbide, nitride or boride, mostly measured as liquid drops and then raised by 28% (the median by which the solid metals' calculated surface energies exceed their liquids' measured surface tensions), were 1.3 J/m² too high on average, and their differences hardly beat predicting none (1.15 against 1.26 J/m²). The work functions of 41 faces, nearly all of elements, were 0.31 eV off, and 0.11 eV too low on average. Works between other compounds, and the distance, are unchecked. About a fifth of the library was added after this comparison: most of its magnets, ordered alloys and semimetals, every crystal of over 24 atoms, and those with Pr, Nd or a noble gas.", "properties": {"work of separation": {"bar": "missed, with an error in a change of 1.18 J/m², against a bar of 0.45 and 1.44 for predicting no change", "least_change_taken_as_resolved": "1.45 J/m²"}, "contact potential": {"bar": "missed, with an error in a change of 0.41 eV, against a bar of 0.30 and 0.82 for predicting no change", "least_change_taken_as_resolved": "0.45 eV"}}}, "warnings": ["Nothing tests how far the two crystals would react in time, or whether this interface could be grown. Other faces, endings or oxygen contents can give very different values."], "substrate": {"formula": "Mg", "space_group": "P6_3/mmc", "lattice_lengths_A": [3.142, 3.142, 5.236], "face": "(10-10)", "cells_in_the_ending": 1, "outer_planes_before_relaxing": "Mg, Mg at 0.9 Å, Mg at 2.7 Å", "bare_work_function_eV": 3.59}, "film": {"formula": "Nb3Te", "space_group": "Pm-3n", "lattice_lengths_A": [5.254, 5.254, 5.254], "face": "(100)", "cells_in_the_ending": 1, "outer_planes_before_relaxing": "Nb, Nb₂Te at 1.3 Å, Nb at 2.6 Å", "on_the_relaxed_bare_face": "each element's outermost atom lies at a depth of 0.0 Å for Nb and 1.0 Å for Te", "note": "The lattice lengths are the unstrained crystal's, and the bare levels the strained film's.", "bare_work_function_eV": 3.81}, "fit": "3 cells of Nb₃Te(100) on 5 of Mg(10-10), with [010] along [0001], in 82.3 Å² and 110 atoms; the film is strained by −0.3% and −0.3% in the plane and +0.4% along its normal", "values": {"work_of_separation_J_per_m2": 2.31, "shortest_distance_across_A": 2.78, "contact_potential_eV": 0.22}, "standard_errors": {}, "definitions": {"work_of_separation_J_per_m2": "The energy to part the interface into two relaxed slabs, with the film still strained.", "shortest_distance_across_A": "The shortest distance between an atom of the substrate and one of the film.", "contact_potential_eV": "The film's work function less the substrate's, on the bare faces that join."}, "search": ["the learned potential PET-MAD, with D3's dispersion, relaxed 32 placings of 2 pairs of endings, and has a work of separation of 2.50 J/m² for this one", "Mg ends, before relaxing and in one cell of its face, in Mg, Mg at 0.9 Å, Mg at 2.7 Å", "Nb₃Te ends, before relaxing and in one cell of its face, in Nb, Nb₂Te at 1.3 Å, Nb at 2.6 Å"], "other_endings": ["in the same DFT with Nb₃Te ending in Nb₂Te, Nb at 1.3 Å, Nb₂Te at 2.6 Å, which ranks 0.50 J/m² behind: contact potential +0.29 eV and work of separation 1.80 J/m², with a bare work function of 3.88 eV for Nb₃Te and Te–Mg nearest across (its joined cell's furthest atom, of Mg, moved 0.65 Å)"], "bonding": "shortest distance across 2.78 Å (Nb–Mg, the film's atom first); contacts within 1.17 times their covalent radii and 0.7 Å of both atoms' shortest: Nb–Mg 36.5 per nm² at 2.78–3.54 Å, Te–Mg 6.1 per nm² at 2.87–3.17 Å", "structure": {"cell_A": [[0.0, 5.236, 0.0], [-15.709, 0.0, 0.0], [0.0, 0.0, 38.4]], "symbols": "Mg Mg Mg Mg Mg Mg Mg Mg Mg Mg Mg Mg Mg Mg Mg Mg Mg Mg Mg Mg Mg Mg Mg Mg Mg Mg Mg Mg Mg Mg Mg Mg Mg Mg Mg Mg Mg Mg Mg Mg Mg Mg Mg Mg Mg Mg Mg Mg Mg Mg Nb Nb Te Nb Nb Nb Te Nb Nb Nb Te Nb Nb Nb Te Nb Nb Nb Te Nb Nb Nb Te Nb Nb Nb Te Nb Nb Nb Te Nb Nb Nb Te Nb Nb Nb Te Nb Nb Nb Te Nb Nb Nb Te Nb Nb Nb Te Nb Nb Nb Te Nb Nb Nb Te Nb", "substrate_atoms": 50, "positions_from_the_learned_potential_A": [[-9.43, 3.92, 6.59], [-11.0, 1.31, 7.35], [-11.0, 3.93, 9.28], [-12.57, 1.31, 10.13], [-9.43, 3.93, 11.99], [-11.0, 1.31, 12.89], [-10.95, 3.92, 14.61], [-12.54, 1.31, 15.53], [-9.49, 3.93, 18.27], [-10.94, 1.3, 18.42], [-6.29, 3.92, 6.59], [-7.86, 1.31, 7.35], [-7.86, 3.93, 9.28], [-9.43, 1.31, 10.13], [-6.28, 3.93, 11.99], [-7.85, 1.31, 12.89], [-7.92, 3.93, 14.58], [-9.43, 1.3, 15.7], [-6.61, 3.93, 17.12], [-8.01, 1.31, 18.42], [-3.15, 3.92, 6.59], [-4.72, 1.31, 7.35], [-4.72, 3.93, 9.28], [-6.29, 1.31, 10.13], [-3.14, 3.93, 11.99], [-4.71, 1.31, 12.89], [-4.7, 3.93, 14.75], [-6.32, 1.31, 15.55], [-3.66, 3.92, 17.98], [-5.04, 1.3, 18.45], [-0.0, 3.92, 6.59], [-1.57, 1.31, 7.35], [-1.57, 3.93, 9.28], [-3.14, 1.31, 10.13], [-0.0, 3.93, 11.99], [-1.57, 1.31, 12.89], [-1.58, 3.93, 14.99], [-3.21, 1.31, 15.72], [-15.28, 3.92, 18.09], [-1.51, 1.3, 18.27], [-12.57, 3.92, 6.59], [-14.14, 1.31, 7.35], [-14.14, 3.93, 9.28], [-0.0, 1.31, 10.13], [-12.57, 3.93, 11.99], [-14.14, 1.31, 12.89], [-14.19, 3.93, 14.73], [-15.64, 1.31, 15.7], [-12.37, 3.92, 17.11], [-13.88, 1.31, 18.43], [-14.76, 5.17, 31.43], [-14.76, 2.68, 31.43], [-12.14, 1.3, 31.81], [-12.14, 3.92, 30.43], [-13.45, 1.31, 29.04], [-10.84, 1.31, 29.04], [-14.76, 3.92, 28.91], [-12.14, 3.93, 27.73], [-14.76, 5.23, 26.38], [-14.76, 2.62, 26.38], [-12.14, 1.31, 26.38], [-12.13, 3.93, 25.07], [-13.44, 1.31, 23.74], [-10.84, 1.3, 23.73], [-14.75, 3.92, 23.76], [-12.15, 3.93, 22.42], [-14.79, 5.2, 21.12], [-14.79, 2.65, 21.12], [-12.16, 1.31, 21.11], [-12.28, 3.93, 19.86], [-9.52, 5.17, 31.43], [-9.52, 2.68, 31.43], [-6.91, 1.3, 31.81], [-6.9, 3.92, 30.43], [-8.21, 1.31, 29.04], [-5.6, 1.31, 29.04], [-9.52, 3.92, 28.91], [-6.91, 3.93, 27.73], [-9.53, 5.23, 26.38], [-9.53, 2.62, 26.38], [-6.91, 1.31, 26.38], [-6.91, 3.93, 25.08], [-8.21, 1.31, 23.74], [-5.6, 1.31, 23.75], [-9.53, 3.92, 23.74], [-6.9, 3.92, 22.43], [-9.52, 5.21, 21.08], [-9.52, 2.64, 21.08], [-6.89, 1.31, 21.12], [-6.72, 3.92, 19.87], [-4.29, 5.17, 31.43], [-4.29, 2.68, 31.43], [-1.67, 1.3, 31.81], [-1.67, 3.92, 30.43], [-2.97, 1.31, 29.04], [-0.37, 1.31, 29.04], [-4.29, 3.92, 28.91], [-1.67, 3.93, 27.73], [-4.29, 5.23, 26.38], [-4.29, 2.62, 26.38], [-1.67, 1.31, 26.38], [-1.67, 3.92, 25.1], [-2.97, 1.31, 23.78], [-0.36, 1.31, 23.77], [-4.3, 3.93, 23.77], [-1.66, 3.92, 22.51], [-4.26, 5.2, 21.14], [-4.26, 2.65, 21.15], [-1.68, 1.31, 21.16], [-1.7, 3.93, 20.04]], "relaxed_positions_A": [[-9.43, 3.92, 6.59], [-11.0, 1.31, 7.35], [-11.0, 3.93, 9.28], [-12.57, 1.31, 10.13], [-9.43, 3.93, 11.99], [-11.0, 1.31, 12.89], [-10.96, 3.93, 14.63], [-12.55, 1.31, 15.58], [-9.48, 3.92, 18.27], [-10.94, 1.31, 18.48], [-6.29, 3.92, 6.59], [-7.86, 1.31, 7.35], [-7.86, 3.93, 9.28], [-9.43, 1.31, 10.13], [-6.28, 3.93, 11.99], [-7.85, 1.31, 12.89], [-7.92, 3.93, 14.61], [-9.44, 1.31, 15.73], [-6.61, 3.93, 17.16], [-8.01, 1.31, 18.48], [-3.15, 3.92, 6.59], [-4.72, 1.31, 7.35], [-4.72, 3.93, 9.28], [-6.29, 1.31, 10.13], [-3.14, 3.93, 11.99], [-4.71, 1.31, 12.89], [-4.71, 3.93, 14.77], [-6.32, 1.31, 15.59], [-3.61, 3.92, 17.96], [-5.05, 1.31, 18.55], [-0.0, 3.92, 6.59], [-1.57, 1.31, 7.35], [-1.57, 3.93, 9.28], [-3.14, 1.31, 10.13], [0.0, 3.93, 11.99], [-1.57, 1.31, 12.89], [-1.59, 3.93, 15.06], [-3.22, 1.31, 15.74], [-15.3, 3.92, 18.05], [-1.57, 1.31, 18.33], [-12.57, 3.92, 6.59], [-14.14, 1.31, 7.35], [-14.14, 3.93, 9.28], [-0.0, 1.31, 10.13], [-12.57, 3.93, 11.99], [-14.14, 1.31, 12.89], [-14.18, 3.93, 14.76], [-15.65, 1.31, 15.73], [-12.35, 3.93, 17.15], [-13.88, 1.31, 18.54], [-14.75, 5.17, 31.5], [-14.75, 2.68, 31.5], [-12.13, 1.3, 31.88], [-12.13, 3.92, 30.5], [-13.44, 1.31, 29.11], [-10.83, 1.3, 29.11], [-14.75, 3.92, 28.99], [-12.13, 3.93, 27.8], [-14.75, 5.23, 26.45], [-14.75, 2.62, 26.45], [-12.13, 1.31, 26.45], [-12.12, 3.92, 25.15], [-13.43, 1.31, 23.81], [-10.83, 1.31, 23.78], [-14.73, 3.92, 23.83], [-12.13, 3.92, 22.49], [-14.79, 5.19, 21.18], [-14.79, 2.66, 21.18], [-12.16, 1.31, 21.15], [-12.23, 3.92, 19.93], [-9.51, 5.17, 31.5], [-9.51, 2.68, 31.5], [-6.9, 1.3, 31.88], [-6.89, 3.92, 30.5], [-8.2, 1.31, 29.11], [-5.59, 1.3, 29.11], [-9.51, 3.92, 28.99], [-6.89, 3.93, 27.8], [-9.52, 5.23, 26.45], [-9.52, 2.62, 26.45], [-6.9, 1.31, 26.45], [-6.91, 3.92, 25.15], [-8.2, 1.31, 23.79], [-5.6, 1.31, 23.82], [-9.52, 3.92, 23.8], [-6.9, 3.92, 22.5], [-9.51, 5.21, 21.15], [-9.51, 2.64, 21.14], [-6.86, 1.31, 21.16], [-6.77, 3.93, 19.94], [-4.28, 5.17, 31.5], [-4.28, 2.68, 31.5], [-1.66, 1.3, 31.88], [-1.66, 3.92, 30.5], [-2.96, 1.31, 29.11], [-0.36, 1.3, 29.11], [-4.28, 3.92, 28.99], [-1.66, 3.93, 27.8], [-4.28, 5.23, 26.45], [-4.28, 2.62, 26.45], [-1.66, 1.31, 26.45], [-1.66, 3.92, 25.17], [-2.97, 1.31, 23.84], [-0.35, 1.31, 23.83], [-4.3, 3.92, 23.84], [-1.66, 3.92, 22.58], [-4.24, 5.18, 21.21], [-4.24, 2.67, 21.2], [-1.67, 1.31, 21.2], [-1.66, 3.92, 20.1]], "largest_force_eV_per_A": 0.055}, "run_times": ["structure search with the learned potential PET-MAD and D3 (110 atoms): 131 s on 16 vCPUs (Intel Xeon).", "r²SCAN+rVV10 relaxation of a slab in our DFT code, 5 runs (50 to 110 atoms): 39 to 358 s each on 16 vCPUs (AMD EPYC, Intel Xeon).", "r²SCAN+rVV10 single point of a slab in our DFT code, 5 runs (50 to 110 atoms): 49 to 175 s each on 16 vCPUs (AMD EPYC)."]}